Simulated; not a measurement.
{"formula": "CsAgH2I4", "space_group": "I222", "property": "relaxed structure and formation energy", "method": {"name": "r²SCAN+rVV10", "program": "our DFT code"}, "notes": ["A learned potential took the relaxation's first steps, and DFT finished it. No distortion of lower symmetry was looked for, except any that an order of spins or orbitals brings, so the crystal may be unstable against one.", "The values with spin–orbit coupling rest on a further run, with no atom moved. All the others leave it out. In our tests on six compounds, our DFT code and VASP differed by 0.01 eV per atom on average in the coupling's effect on the formation energy.", "The hull is built from a list of measured and predicted phases of these elements, in the same method. Most of those were relaxed by a learned potential and then loosely by DFT, which in a few left the potential's cell as it was.", "In our tests the cohesive energies of 22 transition metals missed by 0.4 eV per atom on average, and a compound carries its elements' errors in proportion.", "The formation energy leaves out zero-point energy, which matters with so much hydrogen.", "The formation energy is relative to bcc Cs, fcc Ag, H₂ molecules and solid I₂.", "Our list of phases has no other structure of this formula, so none was compared.", "r²SCAN+rVV10 puts Cu's and Ag's filled d levels too high, so such a compound's gap is typically 1 to 2 eV too narrow, and can close.", "With spin–orbit coupling a gap in r²SCAN+rVV10 is usually too narrow, so it needn't be nearer the real one than the gap without."], "structure": {"cell": {"a": 6.619, "b": 8.953, "c": 9.563}, "sites": [["Cs", "2a", 0, 0, 0], ["Ag", "2c", 0, 0, 0.5], ["H", "4j", 0, 0.5, 0.1676], ["I", "8k", 0.2138, 0.3554, 0.8227]], "relaxed_in": "r²SCAN+rVV10", "before_relaxation": {"source": "a calculated one from the Alexandria database", "space_group": "I222", "cell": {"a": 6.639, "b": 9.314, "c": 10.04}, "sites": [["Cs", "2a", 0, 0, 0], ["Ag", "2c", 0, 0, 0.5], ["H", "4j", 0, 0.5, 0.1672], ["I", "8k", 0.2159, 0.3611, 0.8249]]}}, "values": {"formation_energy_eV_per_atom": -0.499, "energy_above_hull_meV_per_atom": 46, "cohesive_energy_eV_per_atom": 2.3, "band_gap_eV": 3.43, "gap_is_direct": false, "least_direct_gap_eV": 3.46, "density_g_per_cm3": 4.4, "volume_Å3_per_atom": 35.42, "magnetic_order": "none", "formation_energy_with_spin_orbit_eV_per_atom": -0.487, "band_gap_with_spin_orbit_eV": 3.18, "least_direct_gap_with_spin_orbit_eV": 3.19, "dimensions_of_bonding": 3, "is_polar": false, "nearest_neighbours_Å": {"H–I": 1.92, "Ag–I": 2.85, "Cs–I": 3.85}, "neighbours": {"Cs": "8 I (4 at 3.85 and 4 at 3.87 Å)", "Ag": "4 I at 2.85 Å [AgI₄ tetrahedron, angles 97 to 126°]", "H": "2 I at 1.92 Å (174° apart)", "I": "1 H at 1.92 Å, 1 Ag at 2.85 Å and 2 Cs at 3.85 and 3.87 Å"}, "lowest_mixture_of_other_formulas": [{"formula": "CsI3", "space_group": "Pnma", "share_of_atoms": 0.5, "formation_energy_eV_per_atom": -0.954, "structure_is_from": "the Materials Project"}, {"formula": "H2", "space_group": "I4/mmm", "share_of_atoms": 0.25, "formation_energy_eV_per_atom": -0.004, "structure_is_from": "the Materials Project"}, {"formula": "AgI", "space_group": "P6_3mc", "share_of_atoms": 0.25, "formation_energy_eV_per_atom": -0.269, "structure_is_from": "the Materials Project"}], "energy_above_that_mixture_meV_per_atom": 46}, "notes_on_the_results": {"notes": ["No moments survive from a start with parallel spins.", "The band gap is indirect, from the zone-boundary point k = (0.5, 0, 0.5) to Γ. The least direct gap lies at Γ. Here k is in the reciprocal axes of the conventional cell."], "on_the_method": {"known_error": "On compounds with a large volume per atom in our tests, it missed measured formation enthalpies by 0.06 eV per atom and volumes by 1.7% on average. Its competing phases and elements may have used any of our builds. Put on one zero, their energies agreed within 0.13 meV per atom in nine of ten, but about one magnetic run in fifty ended in another state."}}, "run_times": {"relaxation_and_ground_state": ["The learned potential PET-MAD, first guess at the structure, which DFT may not use (8 atoms): 14 s on 4 vCPUs (AMD EPYC).", "Our DFT code, r²SCAN+rVV10 single point, 2 runs (8 atoms): 11 s (3×3×3 k-mesh) and 32 s (32 k-points, spin-polarised) on 4 vCPUs (Intel Xeon).", "Our DFT code, r²SCAN+rVV10 relaxation (8 atoms, 32 k-points, 7 steps): 35 s on 4 vCPUs (Intel Xeon).", "Our DFT code, r²SCAN+rVV10 relaxation (8 atoms, 144 k-points, 2 steps): 4 s on 16 vCPUs (AMD EPYC).", "Our DFT code, r²SCAN+rVV10 single point with band energies, 2 runs (8 atoms, 32 k-points): 20 s (bands at 20 k-points) and 24 s (bands at 51 k-points) on 4 vCPUs (Intel Xeon).", "Our DFT code, r²SCAN+rVV10+SOC single point with band energies, 2 runs (8 atoms, 3×3×3 k-mesh): 14 s (bands at 9 k-points) and 15 s (with a search for the band edges over many further k-points) on 16 vCPUs (Intel Xeon).", "Together these used 18 vCPU-minutes."]}}